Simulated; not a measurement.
{"formula": "Fe3Sn", "space_group": "P6_3/mmc", "property": "relaxed structure and formation energy", "method": {"name": "r²SCAN", "program": "dft", "known_error": "On magnetic metals in our tests, it missed measured formation enthalpies by 0.08 eV per atom and volumes by 2% on average."}, "notes": ["A learned potential took the relaxation's first steps, and DFT finished it. No distortion of lower symmetry was looked for, except any that an order of spins or orbitals brings, so the crystal may be unstable against one.", "The values with spin–orbit coupling rest on a further run, with no atom moved and the spins started along c. All the others leave it out.", "The hull is built from a list of measured and predicted phases of these elements, in the same method. Most of those were relaxed by a learned potential and then loosely by DFT, which in a few left the potential's cell as it was.", "In our tests the cohesive energies of 22 transition metals missed by 0.4 eV per atom on average, and a compound carries its elements' errors in proportion.", "The states at the Fermi level are averaged over about 0.1 eV.", "The formation energy is relative to ferromagnetic bcc Fe and grey Sn.", "r²SCAN puts the magnetic metals Cr, Fe and Co too low in energy beside many of their compounds, so one that has been made can seem unstable, most of all where that element is among its competing phases. In our tests, the formation energies of CoSb, Co₂P, Zr₂Co, HfCo₂, FeGe, FeSi and Cr₃Si lay about 0.1 to 0.2 eV per atom above measured ones, but those of Pt's alloys with Cr or Fe (CrPt₃, FePt, FePt₃ and Fe₃Pt) lay about as far below. r²SCAN puts grey tin, the reference for Sn, about 0.1 eV per atom too far below white tin, the metal (against the real difference in Mehl et al., arXiv:2010.07168). So a metal's formation energy can be about 0.1 eV too high for each Sn atom, as our fit to measured intermetallics also finds, with a wide scatter. That changes its energy above the hull only where elemental Sn is a competing phase.", "r²SCAN can give a metal moments that are too large, or that the real one lacks, and can choose the wrong order."], "structure": {"cell": {"a": 5.493, "c": 4.342}, "sites": [["Fe", "6h", 0.8495, 0.699, 0.25], ["Sn", "2c", "1/3", "2/3", 0.25]], "relaxed_in": "r²SCAN", "before_relaxation": {"source": "a measured one from the Crystallography Open Database", "space_group": "P6_3/mmc", "cell": {"a": 5.447, "c": 4.352}, "sites": [["Fe", "6h", 0.849, 0.698, 0.25], ["Sn", "2c", "1/3", "2/3", 0.25]]}}, "values": {"formation_energy_eV_per_atom": 0.064, "energy_above_hull_meV_per_atom": 64, "cohesive_energy_eV_per_atom": 4.25, "band_gap_eV": 0.0, "states_at_fermi_level_per_eV_per_atom": 0.56, "unenhanced_sommerfeld_coefficient_mJ_per_K2_per_mol_of_atoms": 1.33, "density_g_per_cm3": 8.38, "volume_Å3_per_atom": 14.18, "magnetic_order": "ferromagnetic", "kind_of_order_is_decided_in_this_method": true, "net_moment_μB_per_formula_unit": 7.98, "formation_energy_with_spin_orbit_eV_per_atom": 0.065, "band_gap_with_spin_orbit_eV": 0.0, "states_at_fermi_level_with_spin_orbit_per_eV_per_atom": 0.52, "dimensions_of_bonding": 3, "is_polar": false, "nearest_neighbours_Å": {"Fe–Fe": 2.48, "Fe–Sn": 2.75}, "neighbours": {"Fe": "8 Fe (2 at 2.48, 4 at 2.60 and 2 at 3.01 Å) and 4 Sn (2 at 2.75 and 2 at 2.78 Å) [anticuboctahedron]", "Sn": "12 Fe (6 at 2.75 and 6 at 2.78 Å) [anticuboctahedron]"}, "shortest_distances_of_other_pairs_Å": {"Sn–Sn": 3.84}, "lowest_mixture_of_other_formulas": [{"formula": "Fe", "share_of_atoms": 0.75}, {"formula": "Sn", "share_of_atoms": 0.25}], "energy_above_that_mixture_meV_per_atom": 64}, "measured": ["Measured at an unlisted temperature: a = 5.447 Å and c = 4.352 Å (Svensk Kemisk Tidskrift 59, 165, 1947; COD 1538363). Cells that old were often given in kX units, and so may be 0.2% too short. The relaxed volume is 1.5% larger. In the measured cell, the relaxed fractional coordinates put every atom within 0.01 Å of its measured place.", "The measured magnetic order is ferromagnetic, at 2 K, by magnetometry, on a single crystal (Prodan et al., arXiv:2302.13810, 2023).", "The measured net moment is 6.8 μB per formula unit, at 2 K, by SQUID magnetometry, on a single crystal (Prodan et al., arXiv:2302.13810, 2023).", "The measured direction of the moments is along a, at 2 K, by magnetometry, on a single crystal, only weakly favoured over other directions in the basal plane (Prodan et al., arXiv:2302.13810, 2023).", "The measured magnetocrystalline anisotropy constant is −1.23 MJ/m³, at 2 K, by magnetometry, on a single crystal (Prodan et al., arXiv:2302.13810, 2023).", "The measured anomalous Hall conductivity is 485 S/cm, in size, the intrinsic part, with the magnetisation in the basal plane, from 2 to 250 K, by scaling of the Hall conductivity, on a single crystal (Low et al., arXiv:2308.11177, 2023).", "A real order can be non-collinear, or repeat over a longer distance than any of the few arrangements that are calculated.", "A measured moment includes the orbital part, which a calculation without spin–orbit coupling leaves out.", "Measured: net moment 1.7 μB/atom (at 2 K, by SQUID magnetometry, on a single crystal).", "Measured: saturation moment per atom 1.7 μB (single crystal, 2 K, SQUID magnetometry).", "Measured: volume 13.98 Å³/atom (diffraction)."], "notes_on_the_results": {"notes": ["Another structure of this formula, one from the Materials Project in space group Pm-3m, lies 28 meV per atom above the crystal.", "The relaxed crystal is itself among the listed phases, one from the Materials Project, and the Materials Project or the COD lists a sample in its space group."]}, "run_times": {"relaxation_and_ground_state": ["r²SCAN single point, 9 runs (8 atoms): from 8 s (441 k-points, light settings) to 74 s (972 k-points, spin-polarised) on 4 vCPUs, summing to 6.4 min.", "r²SCAN single point, 6 runs (16 atoms, spin-polarised): from 9 s (245 k-points, light settings) to 29 s (392 k-points) on 16 vCPUs (AMD EPYC), summing to 2.0 min.", "r²SCAN relaxation, 3 runs (spin-polarised): from 32 s (8 atoms, 441 k-points, 7 steps) to 4.4 min (8 atoms, 441 k-points, 9 steps) on 16 vCPUs, summing to 8.8 min.", "r²SCAN single point with band energies (8 atoms, 972 k-points, bands at 166 k-points, spin-polarised): 17 s on 16 vCPUs (AMD EPYC).", "r²SCAN single point with density of states (8 atoms, 189 k-points, 1,512-point k-mesh for the density of states, spin-polarised): 40 s on 4 vCPUs (AMD EPYC).", "r²SCAN+SOC single point with density of states (8 atoms, 189 k-points, 1,512-point k-mesh for the density of states): 1.8 min on 16 vCPUs (AMD EPYC).", "Together these used 3.9 vCPU-hours."]}}